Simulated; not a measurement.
{"formula": "YAu2ZnAl2", "space_group": "P-3m1", "property": "electric field gradients and quadrupole couplings", "method": {"name": "r²SCAN", "program": "dft", "known_error": "These runs use's own PAW data, which differ from the ground state's."}, "notes": ["The gradients are for atoms at rest. Vzz is the tensor's principal value of largest size. A coupling is the size of eQVzz/h, for the isotope's tabulated quadrupole moment Q (Stone, IAEA, INDC(NDS)-0833, 2021).", "Spin–orbit coupling is left out, which can move the gradients at and beside Au. In our tests it moved some heavy elements' by next to nothing, and Bi's in Bi₂Se₃ by over half."], "caution": "Some of these results are doubtful; see the notes after them.", "values": {"sites": {"Y": {"Vzz_1e21_V_per_m2": -1.83, "asymmetry": 0.0}, "Au": {"Vzz_1e21_V_per_m2": 11.2, "asymmetry": 0.0, "Vzz_axis": "along c (towards a neighbouring Al)", "isotope": "197Au", "quadrupole_coupling_size_MHz": 148, "highest_NQR_line_MHz": 74.0}, "Zn": {"Vzz_1e21_V_per_m2": -0.72, "asymmetry": 0.0, "isotope": "67Zn", "quadrupole_coupling_size_MHz": 2.13, "highest_NQR_line_MHz": 0.64}, "Al": {"Vzz_1e21_V_per_m2": 2.09, "asymmetry": 0.0, "isotope": "27Al", "quadrupole_coupling_size_MHz": 7.4, "highest_NQR_line_MHz": 2.22}}}, "structure": {"cell": {"a": 4.36, "c": 6.796}, "sites": [["Y", "1a", 0, 0, 0], ["Au", "2d", "1/3", "2/3", 0.2783], ["Zn", "1b", 0, 0, 0.5], ["Al", "2d", "1/3", "2/3", 0.6869]], "relaxed_in": "r²SCAN", "starting_structure": "a calculated one from the Alexandria database"}, "ground_state": {"method": "r²SCAN", "program": "dft", "energy_above_hull_meV_per_atom": 76, "magnetic_order": "none"}, "notes_on_the_results": {"notes": ["By Löwdin's projections in the DFT code, Au's d orbitals hold 9.58 electrons, and dxy + dx²−y² − (dxz + dyz)/2 − dz² is −0.04, with z along the axis of Vzz. These counts move charge from anions to cations, so they compare only between sites with like neighbours, and to about 0.03 electron. A positive imbalance makes Vzz more positive, but uneven p orbitals, which aren't counted, often outweigh it.", "The gradient at Au is less sure than the known error says. Those of linear gold(I) were 11 to 38% too small, and those of square-planar gold(III) up to 1.9 mm/s off, most of all where the measured one is near zero.", "At Y, Zn and Al, a coarser mesh of k-points may change the gradient by up to a quarter, or by 0.04 × 10²¹ V/m² where it is small."]}, "run_times": {"this_property": ["r²SCAN single point with electric field gradients (6 atoms, 3,600 k-points): 55 s on 4 vCPUs (Intel Xeon).", "r²SCAN single point with electric field gradients on a coarser k-mesh as a check (6 atoms, 2,250 k-points): 35 s on 4 vCPUs (Intel Xeon).", "r²SCAN single point (6 atoms, 972 k-points): 17 s on 4 vCPUs (Intel Xeon).", "Together these used 7.1 vCPU-minutes."]}}